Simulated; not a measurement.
{"formula": "Er2Ge2O7", "space_group": "P4_12_12", "property": "point defect", "of": {"defect": "Sb on Ge's site"}, "method": {"name": "HSE06 supercell at one k-point, with the atoms held where r²SCAN left them after a search in PBEsol, and corrected for its size", "program": "VASP 6.6.1, with our DFT code for the band gap and the permittivities, and pydefect 0.10.1 for the correction"}, "notes": ["Charges from +1 to −1 were calculated, in a supercell of 88 atoms whose images lie 9.6 Å apart. There, at one mean-value k-point, away from Γ, VASP relaxed twelve defect structures with PBEsol, and then, with r²SCAN, the best at each charge that the defect held. A relaxation stops, often at its first step in the second functional, once it is predicted to gain under 4 meV more in the first or 8 meV in the second, and that gain is counted. One that runs out of steps may have up to 50 meV left. The size correction (after Kumagai and Oba) uses a static permittivity of 10.1 to 11.7 by axis.", "Only the nearest neighbours are listed, so longer bonds may be left out.", "The remaining notes are on the crystal's structure and ground state.", "A real form can lie above another if it is made at high pressure or temperature. DFT can also misrank two forms, as r²SCAN puts rutile above anatase, and hcp Co above bcc.", "Er is calculated as trivalent, with its 4f electrons held in the core, so their moment and levels are left out. Its PAW file is pslibrary's, regenerated with an added f projector that was set by agreement with VASP.", "The gap in r²SCAN is usually too narrow, but the 4f levels that are left out, above all Pr's and Tb's, can really lie inside a wide gap, and make the real one narrower still."], "caution": "Some of these results are doubtful; see the notes after them.", "structure": {"cell": {"a": 6.754, "c": 12.304}, "sites": [["Er", "8b", 0.1265, 0.3546, 0.1145], ["Ge", "8b", 0.1005, 0.151, 0.6315], ["O", "4a", 0.8041, 0.8041, 0], ["O", "8b", 0.0342, 0.0778, 0.872], ["O", "8b", 0.0645, 0.6623, 0.179], ["O", "8b", 0.1432, 0.3192, 0.2942]], "relaxed_in": "r²SCAN", "starting_structure": "a measured one from the Crystallography Open Database"}, "values": {"host_band_gap_eV": 5.77, "stable_charges": [1, -1], "transition_levels": [{"charges": "+1/-1", "above_valence_band_eV": 3.79, "below_conduction_band_eV": 1.98}]}, "ground_state": {"method": "r²SCAN", "program": "our DFT code", "energy_above_hull_meV_per_atom": 16, "magnetic_order_without_4f_moments": "none"}, "notes_on_the_results": {"notes": ["VASP then ran HSE06 on three of the defect's structures and on the perfect cell, with the atoms held. Those are the states that were stable in r²SCAN or might become so, and the hybrid hasn't tested any other charge. The valence-band top is the perfect cell's highest level, moved by r²SCAN's step from its k-point to the true top, and the gap of 5.8 eV is HSE06's by our DFT code. The 4f electrons of Er are held in the core, so any band edge, level or trapping that they would bring is left out.", "As the Fermi level rises through the gap, the defect's charge goes from +1 to −1. (+1/−1) lies 3.79 eV above the valence-band top and 1.98 eV below the conduction-band bottom. It takes more than one electron at once (negative U), and there the charge 0 lies 0.11 eV higher.", "Counting from the valence-band top, the study from r²SCAN's energies, in the same gap, has (+1/−1) at 3.65 eV.", "At a charge of +1, it has 5 O at 1.86 to 2.21 Å, where Ge had 4 O at 1.74 to 1.78 Å, and lies 0.3 Å off the site. At a charge of −1, it has 3 O at 1.94 to 1.98 Å, where Ge had 4 O at 1.74 to 1.78 Å (of which 1 O is now 2.93 Å away), and lies 0.4 Å off the site, and one O atom has moved 1.6 Å away from the defect's site.", "HSE06 often makes so wide a gap too narrow, by a few tenths of an eV or, in the widest, by over 2 eV, so levels may lie further from one edge or both than is given, and one just inside the true gap may be missed.", "The remaining notes are on the crystal's structure and ground state.", "The crystal lies 16 meV per atom above another structure of this formula, one built by analogy with a form of Ho₂Ge₂O₇, in space group Fd-3m."], "on_the_method": {"known_error": "Twenty donors' levels were 0.13 eV from measured ones on average, but the eight deeper than 0.1 eV were 0.3 off and the worst 1.2."}}, "run_times": {"this_property": ["Our DFT code, r²SCAN single point (44 atoms, 16 k-points): 27 s on 4 vCPUs (Intel Xeon).", "Our DFT code, HSE06 single point (44 atoms, 8 k-points): 1.7 min on 16 vCPUs (Intel Xeon).", "Our DFT code, r²SCAN single point with band energies (44 atoms, 75 k-points, bands at 4 k-points): 20 s on 16 vCPUs (Intel Xeon).", "Our DFT code, r²SCAN DFPT Γ-point phonons, permittivity and Born charges with their ground state (44 atoms, 16 k-points, 72-point k-mesh for the field's response in a reduced basis): 38 min on 16 vCPUs (Intel Xeon).", "pydefect, finite-size charge corrections, 13 runs: 2 to 3 s each on 4 vCPUs (AMD EPYC), summing to 32 s.", "Its runs, timed or not, include those on the perfect crystal, and the semilocal search for the defect's structures."]}}